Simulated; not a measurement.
{"formula": "U2Mn2C3", "space_group": "C2/m", "property": "orbital make-up of the electronic states", "method": {"name": "r²SCAN, with Löwdin's projections of the states", "program": "our DFT code", "known_error": "In our tests on 61 crystals, our DFT code and VASP agreed within 0.05 eV on a centre and 1 point on a share nine times in ten, but another choice of orbitals often changes a share by 10 to 60% of itself, and typically moves a centre by 0.1 eV, or by 0.3 for an early metal's d and 0.7 for a metal's p."}, "notes": ["Our DFT code projects the states on free atoms' orbitals, made orthogonal by Löwdin's method, and our own script averages over energy, so counts and shares are approximate.", "A shell's centre is the mean energy of the middle 80% of its filled states, over all its element's atoms, and its marks are the means around their 10% and 90% points. Its count includes its share of the bonds, so a formally empty shell has one too.", "Energies are from the Fermi level, and states are counted down to −12 eV, or −17 for U 6d and C 2p. A shell may have gaps between its marks, so its centre is a mean and needn't be a level. Weight in a distant band can pull a mark far out, and the centre too.", "In reality the 5f states of U are much changed by spin–orbit coupling and by correlation, which are left out, so their figures are only a rough guide.", "Densities of states are of both spins, and are converged to about 5%, except beside narrow peaks and in dips. Those at the Fermi level are averaged over about 0.1 eV, so beside a steep edge they take in its tail.", "The rest of the states lies in shells that aren't named, such as most elements' outer s, or in no orbital, as between the atoms. Most metals' empty p shells aren't projected on, so their neighbours' counts and shares take in part of that weight.", "The d shell of U is wide enough to take in part of the neighbours' states, so its weight in the filled states and at the Fermi level can be too high.", "The remaining notes are on the crystal's structure and ground state.", "In our tests against measurement, r²SCAN bound uranium's carbides too weakly, by 0.05 to 0.3 eV per atom, and most where they have least carbon.", "DFT can miss strong correlation in the 5f bands of uranium, so the real states at the Fermi level may be quite different.", "r²SCAN can give a metal moments that are too large, or that the real one lacks, and can choose the wrong order."], "structure": {"cell": {"a": 11.644, "b": 3.118, "c": 5.24, "beta": 116.77}, "sites": [["U", "4i", 0.4098, 0, 0.5897], ["Mn", "4i", 0.1631, 0, 0.0007], ["C", "2a", 0, 0, 0], ["C", "4i", 0.2503, 0, 0.7517]], "relaxed_in": "r²SCAN", "starting_structure": "a calculated one from the Alexandria database"}, "values": {"filled_shells": {"U 6d": {"electrons_per_atom": 2.7, "centre_eV": null, "lower_mark_eV": null, "upper_mark_eV": -0.9}, "U 5f": {"electrons_per_atom": 2.9, "centre_eV": -1.23, "lower_mark_eV": -3.8, "upper_mark_eV": -0.2}, "Mn 3d": {"electrons_per_atom": 5.6, "centre_eV": -2.87, "lower_mark_eV": -5.7, "upper_mark_eV": -0.8}, "C 2p": {"electrons_per_atom": 3.0, "centre_eV": -3.8, "lower_mark_eV": -5.6, "upper_mark_eV": -1.6}}, "states_at_the_fermi_level_per_eV_per_atom": 0.66, "mean_states_per_eV_per_atom_in_ranges_from_the_fermi_level": {"−1.5 to 0 eV": 0.84, "−0.3 to 0 eV": 0.65, "0 to 0.3 eV": 0.76, "0 to 1.5 eV": 1.71}, "shares_at_the_fermi_level_percent": {"U 5f": 61, "Mn 3d": 23, "U 6d": 10, "C 2p": 4, "the rest": 2}, "states_at_the_fermi_level_per_eV_per_atom_of_its_element": {"U 6d": 0.22, "U 5f": 1.41, "Mn 3d": 0.52, "C 2p": 0.067}}, "ground_state": {"method": "r²SCAN", "program": "our DFT code", "energy_above_hull_meV_per_atom": 0, "magnetic_order": "antiferromagnetic"}, "notes_on_the_results": {"notes": ["Part of U 6d lies far down, among the s bands, which pull its lower mark down to −10.6 eV, and can pull its centre too, which comes out at −3.97 eV, so neither is given as a value.", "Within 1.5 eV of the Fermi level the density of states, per eV and atom and averaged over about 0.1 eV, is highest (2.48) at +1.15 eV. Within 1.5 eV of the Fermi level it is lowest (0.54) at −0.25 eV."]}, "run_times": {"this_property": ["Our DFT code, r²SCAN single point with density of states (7 atoms, 1,152 k-points, 6,776-point k-mesh for the density of states, spin-polarised): 7.5 min on 16 vCPUs (Intel Xeon)."]}}